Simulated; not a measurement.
{"formula": "Ce3PrNd2N6", "space_group": "C2/m", "property": "plasma frequency and Fermi velocity", "method": {"name": "r²SCAN", "program": "Our DFT code and BoltzTraP2 26.3.1", "known_error": "In our tests on 28 metals, its plasma frequencies missed the measured ones by 13% in the median and were mostly too high, most of all in the magnets Fe and FeSn, at 1.7 and 2.6 times the measured."}, "notes": ["BoltzTraP2 interpolated the bands from 9781 irreducible k-points. The sums over the Fermi surface are at 300 K, without spin–orbit coupling. The plasma frequency is Drude's, unscreened. All electrons are taken to have one mean free path λ, which isn't calculated. Correlations that make electrons heavier are left out.", "These are the figures of the magnetic order that is given, and can change much with that order.", "Where Ce's 4f states lie at the Fermi level, their correlation can make the real velocity and plasma frequency far lower.", "The remaining notes are on the crystal's structure and ground state.", "Pr and Nd are calculated as trivalent, with their 4f electrons held in the core, so those moments and levels are left out. Their PAW files are pslibrary's, regenerated with an added f projector that was set by agreement with VASP.", "r²SCAN leaves the 4f electron of trivalent Ce at the Fermi level, which can make an insulator a metal. A partly filled 4f shell has several states in r²SCAN, and a calculation can end in one that is up to 0.1 eV per atom above the lowest.", "r²SCAN can give a metal moments that are too large, or that the real one lacks, and can choose the wrong order."], "structure": {"cell": {"a": 6.259, "b": 10.84, "c": 6.266, "beta": 109.43}, "sites": [["Ce", "2a", 0, 0, 0], ["Ce", "4g", 0, 0.3331, 0], ["Pr", "2d", 0, 0.5, 0.5], ["Nd", "4h", 0, 0.1666, 0.5], ["N", "4i", 0.2518, 0, 0.7631], ["N", "8j", 0.2443, 0.1679, 0.2366]], "relaxed_in": "r²SCAN", "starting_structure": "a calculated one from the Alexandria database"}, "values": {"plasma_frequency_eV": 2.4, "rms_fermi_velocity_1e5_m_per_s": 2.66, "resistivity_times_mean_free_path_1e-16_ohm_m2": 26.6, "lowest_plasma_frequency_eV": 1.91, "highest_plasma_frequency_eV": 2.63, "resistivity_times_mean_free_path_along_best_axis_1e-16_ohm_m2": 22.7, "resistivity_times_mean_free_path_along_worst_axis_1e-16_ohm_m2": 39.7}, "ground_state": {"method": "r²SCAN", "program": "our DFT code", "energy_above_hull_meV_per_atom": 0, "magnetic_order_without_the_4f_moments_of_Pr_and_Nd": "antiferromagnetic"}, "notes_on_the_results": {"notes": ["The plasma frequency is 2.63 eV along b, 2.60 at 2° from a and 1.91 at 2° from the normal to the ab plane, with a root mean square of 2.40. On their own k-mesh, these sums have 0.52 states per eV and atom at the Fermi level.", "The resistivity times λ is 22.7 × 10⁻¹⁶ Ω m² along b, 22.9 along a and 39.7 normal to the ab plane, with a harmonic mean of 26.6."]}, "run_times": {"this_property": ["Our DFT code, r²SCAN single point with band energies, 41 runs (24 atoms, 256 k-points, spin-polarised): from 83 s (bands at 445 k-points) to 8.0 min (bands at 437 k-points) on 16 vCPUs, summing to 2.4 h.", "BoltzTraP2, band interpolation and Boltzmann transport, 4 runs (24 atoms, 18 bands): from 5 s (60 irreducible k-points) to 9 s (1,057 irreducible k-points) on 4 vCPUs (AMD EPYC), summing to 26 s.", "BoltzTraP2, band interpolation and Boltzmann transport, 2 runs (24 atoms, 18 bands): 1.8 min (3,496 irreducible k-points) and 4.1 min (9,781 irreducible k-points) on 32 vCPUs (AMD EPYC).", "Together these used 41 vCPU-hours."]}}